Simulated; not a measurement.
{"formula": "Tl4AtCl3", "space_group": "Cmmm", "property": "relaxed structure and formation energy", "method": {"name": "r²SCAN+rVV10", "program": "our DFT code", "known_error": "On compounds with a large volume per atom in our tests, it missed measured formation enthalpies by 0.06 eV per atom and volumes by 1.7% on average."}, "notes": ["A learned potential took the relaxation's first steps, and DFT finished it. No distortion of lower symmetry was looked for, except any that an order of spins or orbitals brings, so the crystal may be unstable against one.", "The values with spin–orbit coupling rest on a further run, with no atom moved. All the others leave it out. In our tests on six compounds, our DFT code and VASP differed by 0.01 eV per atom on average in the coupling's effect on the formation energy.", "The hull is built from a list of measured and predicted phases of these elements, in the same method. Most of those were relaxed by a learned potential and then loosely by DFT, which in a few left the potential's cell as it was.", "A label such as Tl1 counts that element's sites, in the structure's order.", "Our list of phases has no other structure of this formula, so none was compared.", "Nearly all the compounds of At from which the hull is built are copies of like elements' compounds, so a missing competing phase is likelier than usual.", "Spin–orbit coupling, left out unless a result names it, is strong in At. In our r²SCAN tests it raised four astatides' formation energies by 0.2 eV per At atom, lowered KAtF₄'s by as much, and narrowed the astatides' gaps by up to 0.9 eV.", "Astatine has no stable isotope, so this crystal is radioactive.", "Without spin–orbit coupling, the gap in r²SCAN+rVV10 of a halide of Tl or Pb is typically about 10% too narrow.", "With spin–orbit coupling a gap in r²SCAN+rVV10 is usually too narrow, so it needn't be nearer the real one than the gap without."], "values": {"formation_energy_eV_per_atom": -1.001, "energy_above_hull_meV_per_atom": 56, "band_gap_eV": 1.97, "gap_is_direct": true, "least_direct_gap_eV": 1.97, "density_g_per_cm3": 6.7, "volume_Å3_per_atom": 35.12, "magnetic_order": "none", "formation_energy_with_spin_orbit_eV_per_atom": -0.901, "band_gap_with_spin_orbit_eV": 1.46, "least_direct_gap_with_spin_orbit_eV": 1.46, "dimensions_of_bonding": 3, "is_polar": false, "nearest_neighbours_Å": {"Tl–Cl": 3.12, "Tl–At": 3.43}, "neighbours": {"Tl1": "4 Cl (2 at 3.12 and 2 at 3.29 Å) and 2 At at 3.44 Å [TlCl₄At₂ octahedron, angles 86 to 98°]", "Tl2": "5 Cl (1 at 3.13 and 4 at 3.28 Å) and 1 At at 3.43 Å [TlCl₅At octahedron]", "At": "6 Tl (2 at 3.43 and 4 at 3.44 Å)", "Cl1": "6 Tl (4 at 3.12 and 2 at 3.13 Å)", "Cl2": "6 Tl (4 at 3.28 and 2 at 3.29 Å)"}, "lowest_mixture_of_other_formulas": [{"formula": "TlCl", "space_group": "Pm-3m", "share_of_atoms": 0.75, "formation_energy_eV_per_atom": -1.214, "structure_is_from": "the Materials Project"}, {"formula": "TlAt", "space_group": "Cmcm", "share_of_atoms": 0.25, "formation_energy_eV_per_atom": -0.584, "structure_is_by_analogy": true}], "energy_above_that_mixture_meV_per_atom": 56}, "structure": {"cell": {"a": 9.128, "b": 13.111, "c": 4.695}, "sites": [["Tl", "4g", 0.2251, 0, 0], ["Tl", "4j", 0, 0.2385, 0.5], ["At", "2c", 0.5, 0, 0.5], ["Cl", "2d", 0, 0, 0.5], ["Cl", "4e", 0.25, 0.25, 0]], "relaxed_in": "r²SCAN+rVV10", "before_relaxation": {"source": "a guess, made by putting other elements into another crystal's structure, with its cell estimated from like compounds, by learned potentials and a fit to DFT's volumes", "space_group": "Cmmm", "cell": {"a": 9.379, "b": 13.272, "c": 4.688}, "sites": [["Tl", "4g", 0.2232, 0, 0], ["Tl", "4j", 0, 0.2392, 0.5], ["At", "2c", 0.5, 0, 0.5], ["Cl", "2d", 0, 0, 0.5], ["Cl", "4e", 0.25, 0.25, 0]]}}, "notes_on_the_results": {"notes": ["Through its 4 Cl, Tl1 shares edges with 5 Tl, and corners with 10 Tl (Tl–Cl–Tl 95 to 180°). Through its 5 Cl, Tl2 shares edges with 8 Tl, and corners with 9 Tl (Tl–Cl–Tl 95 to 180°). That count leaves out At.", "The formation energy is relative to hcp Tl, solid At₂ (a calculated form, as the solid has never been made) and Cl₂ molecules.", "The relaxed crystal is itself among the listed phases, one built by analogy with a form of Tl₄ICl₃.", "No moments survive from a start with parallel spins.", "The band gap is direct, at Γ."]}, "run_times": {"relaxation_and_ground_state": ["The learned potential PET-MAD, first guess at the structure, which DFT may not use (8 atoms): 11 s on 4 vCPUs (AMD EPYC).", "Our DFT code, r²SCAN+rVV10 single point, 2 runs (8 atoms): 20 s (24 k-points) and 42 s (32 k-points, spin-polarised) on 4 vCPUs (Intel Xeon).", "Our DFT code, r²SCAN+rVV10 relaxation (8 atoms, 32 k-points, 16 steps): 2.8 min on 4 vCPUs (Intel Xeon).", "Our DFT code, r²SCAN+rVV10 relaxation (8 atoms, 128 k-points, 6 steps): 47 s on 16 vCPUs (Intel Xeon).", "Our DFT code, r²SCAN+rVV10 single point with band energies, 3 runs (8 atoms, 32 k-points): from 24 s (bands at 7 k-points) to 50 s (bands at 63 k-points) on 4 vCPUs (Intel Xeon), summing to 1.7 min.", "Our DFT code, r²SCAN+rVV10+SOC single point with band energies, 2 runs (8 atoms, 24 k-points): 29 s (bands at 8 k-points) and 2.4 min (with a search for the band edges over many further k-points) on 16 vCPUs (Intel Xeon).", "Together these used 81 vCPU-minutes."]}}